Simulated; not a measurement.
{"formula": "Pb2BiAuTe2S3", "space_group": "Pmmn", "property": "optical response and colour of a metal", "method": {"name": "r²SCAN+rVV10", "program": "dft", "known_error": "In our tests on 21 metals, its reflectance near 633 nm missed the measured one by 4 percentage points in the median, but by 19 to 28 in copper, TiN and AuAl₂, and in an earlier test by 38 in VN."}, "notes": ["The spectrum is that of independent particles, without local fields or spin–orbit coupling. The free electrons' damping isn't calculated, but taken as 0.1 eV. The transitions between bands are smeared by 0.1 eV, and their lifetimes, which would smooth peaks and dips, are left out.", "A reflectance is a flat surface's at normal incidence, and the colour is that of its mirror reflection in daylight. They and ε are means over polarisations. The film is free-standing and has that mean ε, and the sunlight is AM1.5G. The sphere is far smaller than the wavelength, and a value for a range is a mean over photon energy.", "Local fields would change ε most for light polarised perpendicular to its layers.", "The lowest plasmon is taken as the first energy at which ε₁ rises through zero with an ε₂ under 2, or under 5 if that zero is sharp. The strongest peak of energy loss can lie far higher."], "caution": "The crystal's structure or ground state is in some doubt; see the notes after the results.", "values": {"unscreened_plasma_energy_of_free_electrons_eV": 2.23, "least_unscreened_plasma_energy_over_polarisations_eV": 0.13, "polarisation_of_plasmon_and_onset": "along a", "lowest_plasmon_eV": 0.58, "interband_onset_eV": 0.74, "width_of_clear_window_above_plasmon_eV": 0.16, "reflectance_percent": {"450 nm": 47, "550 nm": 42, "633 nm": 39, "650 nm": 38}, "permittivity_at_633_nm": {"ε1": 15, "ε2": 8.0}, "interband_ε2": {"0.5 eV": 0.11, "0.75 eV": 0.69, "1 eV": 12, "1.25 eV": 17, "1.5 eV": 8.4, "2 eV": 8.1, "3 eV": 27, "5 eV": 8.3}, "colour_CIELAB": {"L*": 71, "a*": 0, "b*": -6, "C*": 6}, "sunlight_absorbed_by_an_opaque_piece_percent": 58, "daylight_through_a_10_nm_film_percent": 31, "width_of_hyperbolic_range_eV": 0.22, "absorption_of_a_small_sphere_in_water_um2_per_um3": {"400 to 700 nm": 6.1, "700 to 1350 nm": 3.5}, "mean_interband_ε2_from_800_to_2500_nm": 8.7}, "structure": {"origin_choice": 2, "cell": {"a": 4.087, "b": 12.363, "c": 9.434}, "sites": [["Pb", "4e", 0.25, 0.5783, 0.1841], ["Bi", "2a", 0.25, 0.25, 0.1401], ["Au", "2b", 0.25, 0.75, 0.5062], ["Te", "4e", 0.25, 0.1093, 0.4888], ["S", "2a", 0.25, 0.25, 0.8635], ["S", "4e", 0.25, 0.5919, 0.8871]], "relaxed_in": "r²SCAN+rVV10", "starting_structure": "a measured one from the Crystallography Open Database"}, "ground_state": {"method": "r²SCAN+rVV10", "program": "dft", "energy_above_hull_meV_per_atom": 0, "magnetic_order": "none"}, "notes_on_the_results": {"notes": ["The free electrons' plasma energy is 2.23 eV (2.9 along a, 2.5 along b and 0.1 along c). The plasmon is given for light polarised along a, where the crystal conducts best. With the transitions between bands, the lowest plasmon lies at 0.58 eV, where that polarisation's ε₁ rises through zero and ε₂, with the free electrons' part, is 4.5. With such a loss a zero counts only if its width is under a fifth of its energy, and this one's width is 0.09 eV, which depends on the assumed damping. By axis, the lowest plasmons are: 0.58 eV along a, none under 8 eV (a zero at 0.49 eV is too damped) along b and none under 8 eV along c.", "Up to 8 eV, the mean ε₂ of the transitions between bands has local peaks of 22 at 1.2 eV and 27 at 3.0 eV. For light polarised along a, the ε₂ of the transitions between bands first reaches 1 at 0.74 eV. It stays under 1 from the plasmon up to 0.74 eV, which is a clear window of 0.16 eV.", "At 633 nm, depending on the polarisation, it reflects 38% along a, 40% along b and 38% along c, a contrast of 3 points by the unrounded values.", "Between 0.5 and 5 eV, a small sphere of it in water absorbs with its most prominent peak at 0.55 eV, where its cross-section for each volume is 4.5 μm² per μm³ and ε is −2.8 + 5.1i for the polarisation that absorbs most. By 5 eV that cross-section has risen further, to 61. The sphere's plasmon needs ε₁ near −3.5 and a small ε₂.", "From 0.3 eV, the lowest energy that is looked at, to 0.52 eV the crystal is hyperbolic: ε₁ is negative for one polarisation and positive for another, and in both larger in size than ε₂. The loss matters least at 0.34 eV, where ε is −45 + 20i along a, −26 + 15i along b and 12 + 0.10i along c. Its upper end is set by the negative ε₁, and just beyond it ε is −5.1 + 5.7i along a.", "The remaining notes are on the crystal's structure and ground state.", "Learned potentials relaxed some other structures of this formula and put them higher, and DFT didn't calculate them, so one may still be lower."]}, "run_times": {"this_property": ["r²SCAN+rVV10 single point with independent-particle optics (18 atoms, 144 k-points, 131 empty bands): 76 min on 16 vCPUs (Intel Xeon)."]}}